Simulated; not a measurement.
{"formula": "Er10Ru10C19", "space_group": "Cm", "property": "Mössbauer parameters", "of": {"nucleus": "99Ru"}, "method": {"name": "r²SCAN", "program": "our DFT code", "known_error": "In our tests its isomer shifts missed 11 measured ones by 0.06 mm/s on average, of a range of 1.9."}, "notes": ["The parameters are for atoms at rest. Velocities are for the γ ray of 89.4 keV. The coupling is eQVzz, for the excited level's tabulated quadrupole moment Q of +231 mb (Stone, IAEA, INDC(NDS)-0833, 2021). A site's number counts its element's sites in the structure's order.", "The isomer shift is against Ru metal, from the density at the nucleus by a straight line that is fitted to the measured shifts of 11 sites. Four of those are complex ions, which we calculated in salts of our own choice. We haven't compared this nucleus's calculated couplings with measured ones. Any hyperfine field from the 4f moments of Er is left out.", "The remaining notes are on the crystal's structure and ground state.", "Er is calculated as trivalent, with its 4f electrons held in the core, so their moment and levels are left out. Its PAW file is pslibrary's, regenerated with an added f projector that was set by agreement with VASP."], "values": {"sites": {"Ru1": {"isomer_shift_mm_per_s": -0.37, "quadrupole_coupling_mm_per_s": 1.01, "Vzz_1e21_V_per_m2": 13.0, "asymmetry": 0.47, "Vzz_axis": "along b"}, "Ru2": {"isomer_shift_mm_per_s": -0.34, "quadrupole_coupling_mm_per_s": 0.57, "Vzz_1e21_V_per_m2": 7.33, "asymmetry": 0.24, "Vzz_axis": "along b"}, "Ru3": {"isomer_shift_mm_per_s": -0.31, "quadrupole_coupling_mm_per_s": 0.56, "Vzz_1e21_V_per_m2": 7.18, "asymmetry": 0.66, "Vzz_axis": "at 55° to its shortest bond (to C)"}, "Ru4": {"isomer_shift_mm_per_s": -0.31, "quadrupole_coupling_mm_per_s": 0.56, "Vzz_1e21_V_per_m2": 7.25, "asymmetry": 0.61, "Vzz_axis": "at 55° to its shortest bond (to C)"}, "Ru5": {"isomer_shift_mm_per_s": -0.37, "quadrupole_coupling_mm_per_s": 1.01, "Vzz_1e21_V_per_m2": 13.0, "asymmetry": 0.47, "Vzz_axis": "along b"}}, "mean_isomer_shift_mm_per_s": -0.34}, "structure": {"cell": {"a": 14.576, "b": 7.187, "c": 9.984, "beta": 111.42}, "sites": [["Er", "2a", 0, 0, 0], ["Er", "2a", 0.017, 0, 0.3915], ["Er", "2a", 0.143, 0, 0.7756], ["Er", "2a", 0.2552, 0, 0.225], ["Er", "2a", 0.3231, 0, 0.6229], ["Er", "2a", 0.4782, 0, 0.9999], ["Er", "2a", 0.5113, 0, 0.3753], ["Er", "2a", 0.6269, 0, 0.7497], ["Er", "2a", 0.7517, 0, 0.2495], ["Er", "2a", 0.8226, 0, 0.6107], ["Ru", "4b", 0.177, 0.2421, 0.4063], ["Ru", "4b", 0.1782, 0.2836, 1.0001], ["Ru", "4b", 0.3108, 0.2878, 0.854], ["Ru", "4b", 0.3839, 0.2875, 0.1462], ["Ru", "4b", 0.4735, 0.2525, 0.5942], ["C", "2a", 0.7887, 0, 0], ["C", "4b", 0.0358, 0.2501, 0.8349], ["C", "4b", 0.0391, 0.2473, 0.2069], ["C", "4b", 0.1085, 0.2473, 0.5667], ["C", "4b", 0.1184, 0.2498, 0.1651], ["C", "4b", 0.2072, 0.2524, 0.6418], ["C", "4b", 0.2909, 0.1027, 1.0001], ["C", "4b", 0.3251, 0.24, 0.4332], ["C", "4b", 0.3863, 0.251, 0.3584], ["C", "4b", 0.4355, 0.2523, 0.7933]], "relaxed_in": "r²SCAN", "starting_structure": "a measured one from the Crystallography Open Database"}, "ground_state": {"method": "r²SCAN", "program": "our DFT code", "energy_above_hull_meV_per_atom": 0, "magnetic_order_without_4f_moments": "none"}, "notes_on_the_results": {"notes": ["By Löwdin's projections, Ru1's d orbitals hold 7.24 electrons, and dxy + dx²−y² − (dxz + dyz)/2 − dz² is −0.45, with z along the axis of Vzz; Ru2's d orbitals hold 7.19 electrons, and dxy + dx²−y² − (dxz + dyz)/2 − dz² is −0.07, with z along the axis of Vzz; Ru5's d orbitals hold 7.24 electrons, and dxy + dx²−y² − (dxz + dyz)/2 − dz² is −0.45, with z along the axis of Vzz. These counts move charge from anions to cations, so they compare only between sites with like neighbours, and to about 0.03 electron. A positive imbalance makes Vzz more positive, but uneven p orbitals, which aren't counted, often outweigh it."]}, "run_times": {"this_property": ["Our DFT code, r²SCAN single point with electric field gradients, 2 runs (39 atoms): 55 s (120 k-points) and 2.0 min (245 k-points) on 16 vCPUs (AMD EPYC).", "Our DFT code, r²SCAN single point (39 atoms, 200 k-points): 2.0 min on 16 vCPUs (AMD EPYC).", "Together these used 80 vCPU-minutes."]}}